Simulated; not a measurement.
{"formula": "MnFeSb6", "space_group": "C2/m", "property": "band gap", "method": {"name": "HSE06, without phonons or spin–orbit coupling", "program": "dft", "known_error": "In our tests HSE06 closed several narrow gaps, of up to 0.3 eV, and an optical one of 0.75 eV. A zero can also be false where the real crystal has a lower symmetry."}, "notes": ["The run keeps the crystal's symmetry, so it could miss a gap that needs orbitals or charges to order.", "The remaining notes are on the crystal's structure and ground state.", "r²SCAN puts the magnetic metals Cr, Fe and Co too low in energy beside many of their compounds, so one that has been made can seem unstable, most of all where that element is among its competing phases.", "r²SCAN+rVV10 can give a metal moments that are too large, or that the real one lacks, and can choose the wrong order."], "caution": "Some of these results are doubtful; see the notes after them.", "structure": {"cell": {"a": 13.038, "b": 9.192, "c": 9.278, "beta": 134.62}, "sites": [["Mn", "4e", 0.25, 0.25, 0], ["Fe", "4f", 0.25, 0.25, 0.5], ["Sb", "4i", 0.1484, 0, 0.7993], ["Sb", "4i", 0.176, 0, 0.5175], ["Sb", "8j", 0.0108, 0.3439, 0.35], ["Sb", "8j", 0.1545, 0.1624, 0.1666]], "relaxed_in": "r²SCAN+rVV10", "starting_structure": "a calculated one from the Alexandria database"}, "values": {"band_gap_eV": 0.0}, "ground_state": {"method": "r²SCAN+rVV10", "program": "dft", "energy_above_hull_meV_per_atom": 36, "band_gap_eV": 0.0, "band_gap_with_spin_orbit_eV": 0.0, "magnetic_order": "ferrimagnetic"}, "notes_on_the_results": {"notes": ["The valence and conduction bands overlap, by at least 0.65 eV.", "Neither spin has a gap at the Fermi level in HSE06.", "HSE06's result is from a start with a U on the d or f orbitals (but none in the result), which ends 7 meV per atom below the usual start, with no atom moved.", "The moments change markedly in HSE06: one on Fe is 1.89 μB, against 0.31 μB in r²SCAN+rVV10."]}, "run_times": {"this_property": ["HSE06 single point with band energies, 2 runs (16 atoms, 32 k-points, bands at 4 k-points, spin-polarised): 1.7 to 2.2 min each on 16 vCPUs (AMD EPYC).", "HSE06 single point (16 atoms, 32 k-points, spin-polarised): 87 s on 16 vCPUs (AMD EPYC).", "Together these used 85 vCPU-minutes."]}}